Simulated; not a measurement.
{"formula": "BaScF6", "space_group": "R-3m", "property": "plasma frequency and Fermi velocity", "method": {"name": "r²SCAN", "program": "The DFT code and BoltzTraP2 26.3.1", "known_error": "In our tests on 28 metals, its plasma frequencies missed the measured ones by 13% in the median and were mostly too high, most of all in the magnets Fe and FeSn, at 1.7 and 2.6 times the measured."}, "notes": ["BoltzTraP2 interpolated the bands from 517 irreducible k-points. The sums over the Fermi surface are at 300 K, without spin–orbit coupling. The plasma frequency is Drude's, unscreened. All electrons are taken to have one mean free path λ, which isn't calculated. Correlations that make electrons heavier are left out.", "These are the figures of the magnetic order that is given, and can change much with that order.", "The remaining notes are on the crystal's structure and ground state.", "r²SCAN can give a metal moments that are too large, or that the real one lacks, and can choose the wrong order."], "caution": "The crystal's structure or ground state is in some doubt; see the notes after the results.", "structure": {"cell": {"a": 7.426, "c": 7.579}, "sites": [["Ba", "3a", 0, 0, 0], ["Sc", "3b", 0, 0, 0.5], ["F", "18h", 0.1213, 0.8787, 0.6674]], "relaxed_in": "r²SCAN", "starting_structure": "a calculated one from the Alexandria database"}, "values": {"plasma_frequency_eV": 1.1, "rms_fermi_velocity_1e5_m_per_s": 1.08, "resistivity_times_mean_free_path_1e-16_ohm_m2": 51.8, "lowest_plasma_frequency_eV": 0.37, "highest_plasma_frequency_eV": 1.32, "resistivity_times_mean_free_path_along_best_axis_1e-16_ohm_m2": 36.7, "resistivity_times_mean_free_path_along_worst_axis_1e-16_ohm_m2": 291, "spin_polarisation_of_current_percent": -100}, "ground_state": {"method": "r²SCAN", "program": "dft", "energy_above_hull_meV_per_atom": 129, "magnetic_order": "ferromagnetic", "kind_of_order_is_decided_in_this_method": false}, "notes_on_the_results": {"notes": ["The plasma frequency is 1.32 eV in the ab plane and 0.37 along c, with a root mean square of 1.10.", "The resistivity times λ is 36.7 × 10⁻¹⁶ Ω m² in the ab plane and 291 along c, with a harmonic mean of 51.8.", "The mean plasma frequency is 0.00 eV for the majority spin and 1.10 eV for the minority spin, which add in squares. In these sums the two spins have 0.00 and 0.60 states per eV and atom. With one relaxation time, the current's spin polarisation is 100%, in favour of the minority spin.", "The remaining notes are on the crystal's structure and ground state.", "The magnetic order is undecided, since the lowest states are too close to rank with confidence.", "The crystal's carriers and moments are those of holes in its anions' p bands. A functional without exact exchange spreads such holes too far, and so can a hybrid on the same symmetric structure. A real crystal would probably trap them, on single anions or in bonds between two, and not be a magnetic metal."]}, "run_times": {"this_property": ["r²SCAN single point with band energies, 5 runs (8 atoms, 10×10×10 k-mesh, spin-polarised): from 12 s (bands at 88 k-points) to 19 s (bands at 517 k-points) on 16 vCPUs (AMD EPYC), summing to 76 s.", "BoltzTraP2, band interpolation and Boltzmann transport, 3 runs (8 atoms, 6 bands): from 4 s (88 irreducible k-points) to 5 s (517 irreducible k-points) on 4 vCPUs (AMD EPYC), summing to 13 s.", "Together these used 21 vCPU-minutes."]}}